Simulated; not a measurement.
{"formula": "Rh2SnTe", "space_group": "P2_1/c", "property": "band gap", "method": {"name": "HSE06, without phonons or spin–orbit coupling, but for the values that name the coupling", "program": "dft", "known_error": "In our tests HSE06 closed several narrow gaps, of up to 0.3 eV, and an optical one of 0.75 eV. A zero can also be false where the real crystal has a lower symmetry."}, "notes": ["The calculation keeps the crystal's symmetry, so it could miss a gap that needs orbitals or charges to order, or atoms to pair."], "values": {"band_gap_eV": 0.0, "band_gap_with_spin_orbit_eV": 0.0}, "structure": {"cell": {"a": 7.889, "b": 6.412, "c": 5.968, "beta": 90.11}, "sites": [["Rh", "4e", 0.121, 0.1995, 0.0086], ["Rh", "4e", 0.3706, 0.6959, 0.4942], ["Sn", "4e", 0.3797, 0.0994, 0.2988], ["Te", "4e", 0.1327, 0.5843, 0.1995]], "relaxed_in": "r²SCAN", "starting_structure": "a calculated one from the Alexandria database"}, "ground_state": {"method": "r²SCAN", "program": "dft", "energy_above_hull_meV_per_atom": 27, "band_gap_eV": 0.0, "band_gap_with_spin_orbit_eV": 0.0, "magnetic_order": "none"}, "notes_on_the_results": {"notes": ["When HSE06 is made self-consistent with spin–orbit coupling, there is still no gap."]}, "run_times": {"this_property": ["HSE06 single point with band energies (16 atoms, 54 k-points, bands at 14 k-points): 42 s on 16 vCPUs (AMD EPYC).", "HSE06 single point (16 atoms, 54 k-points): 52 s on 16 vCPUs (Intel Xeon).", "r²SCAN+SOC single point with band energies (16 atoms, 96 k-points, with a search for the band edges over many further k-points): 40 s on 16 vCPUs (Intel Xeon).", "HSE06+SOC single point with band energies (16 atoms, 54 k-points, bands at 5 k-points): 27 min on 16 vCPUs (Intel Xeon).", "Together these used 7.8 vCPU-hours."]}}